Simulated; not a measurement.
{"formula": "Ba2Rh2In", "space_group": "C2/c", "property": "plasma frequency and Fermi velocity", "method": {"name": "r²SCAN", "program": "The DFT code and BoltzTraP2 26.3.1", "known_error": "In our tests on 28 metals, its plasma frequencies missed the measured ones by 13% in the median and were mostly too high, most of all in the magnets Fe and FeSn, at 1.7 and 2.6 times the measured."}, "notes": ["BoltzTraP2 interpolated the bands from 608 irreducible k-points. The sums over the Fermi surface are at 300 K, without spin–orbit coupling. The plasma frequency is Drude's, unscreened. All electrons are taken to have one mean free path λ, which isn't calculated. Correlations that make electrons heavier are left out."], "structure": {"cell": {"a": 10.659, "b": 6.336, "c": 8.201, "beta": 103.44}, "sites": [["Ba", "8f", 0.1472, 0.1342, 0.1448], ["Rh", "8f", 0.1421, 0.3488, 0.5099], ["In", "4e", 0, 0.592, 0.25]], "relaxed_in": "r²SCAN", "starting_structure": "a calculated one, made by putting other elements into a structure from the Materials Project or the Crystallography Open Database and relaxing it with the learned potential PET-OMat"}, "values": {"plasma_frequency_eV": 2.61, "rms_fermi_velocity_1e5_m_per_s": 3.84, "resistivity_times_mean_free_path_1e-16_ohm_m2": 29.4, "lowest_plasma_frequency_eV": 2.05, "highest_plasma_frequency_eV": 3.18, "resistivity_times_mean_free_path_along_best_axis_1e-16_ohm_m2": 21.4, "resistivity_times_mean_free_path_along_worst_axis_1e-16_ohm_m2": 46.6}, "ground_state": {"method": "r²SCAN", "program": "dft", "energy_above_hull_meV_per_atom": 0, "magnetic_order": "none"}, "notes_on_the_results": {"notes": ["The plasma frequency is 3.18 eV at 17° from a, 2.47 along b and 2.05 at 17° from the normal to the ab plane, with a root mean square of 2.61. On their own k-mesh, these sums have 0.47 states per eV and atom at the Fermi level.", "The resistivity times λ is 21.4 × 10⁻¹⁶ Ω m² at 11° from [10−1], 29.5 along b and 46.6 at 21° from the normal to the ab plane, with a harmonic mean of 29.4."]}, "run_times": {"this_property": ["r²SCAN single point with band energies, 5 runs (10 atoms, 192 k-points): from 13 s (bands at 85 k-points) to 38 s (bands at 608 k-points) on 16 vCPUs (AMD EPYC), summing to 2.1 min.", "BoltzTraP2, band interpolation and Boltzmann transport, 3 runs (10 atoms, 5 bands): from 3 s (85 irreducible k-points) to 4 s (608 irreducible k-points) on 4 vCPUs (AMD EPYC), summing to 10 s.", "Together these used 34 vCPU-minutes."]}}